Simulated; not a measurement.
{"film": "TiN", "face": "TiN(100)", "precursor": "Ti(CH3)Cl3", "co_reactants": ["N2H4"], "about": "A calculated cycle of thermal atomic layer deposition (ALD), in growth on one face of the film itself, so it says nothing of nucleation on another material. Its values are calculated, and use a measurement only where they say so. The precursor and the process may never have been tried, and volatility wasn't calculated. * marks an adsorbed species, (g) a gas and (s) a solid. Formulas show which atoms are joined, and no multiple bonds.", "caveat": "In rev-vdW-DF2's tests of this slab with Cl, CO and an adatom, a finer k-mesh than the energies' moved an energy of adsorption by up to 0.03 eV (1.4%), a wider cell (where the site was the same) by 0.010 eV (0.5%), and more held layers by 0.12 eV (6.2%), where the percentages are of those energies' mean size. Its low work function can bring the program's warning of density in the vacuum, but 7.5 Å more vacuum moved the energies of NH₃, NH₂ and Br by under 0.001 eV (0.1% of their binding). Vibrations are taken on a rigid slab, so by the reduced mass the stretch of a bond to one of its N, other than H's, can be a quarter or more too low.", "series": ["Thermal ALD on TiN(100) with N2H4, in which the metal's precursor changes", "Thermal ALD on TiN(100) from Ti(CH3)Cl3, in which the co-reactant changes", "Thermal ALD from Ti(CH3)Cl3 and N2H4, in which the film or its face changes"], "conditions": "Ti(CH3)Cl3 at 10 Pa for 2 s, then N2H4 at 100 Pa for 10 s, each followed by 5 s in vacuum.", "method": {"slab": "The slab was cut from the crystal at rev-vdW-DF2's lattice (a = 4.230 Å), and is 6.4 Å thick, with its lowest 50% of atoms held and N and Ti outermost. In rev-vdW-DF2 it had the lowest surface energy of 6 endings with the film's own formula, of 6 low-index faces that aren't polar, each in its smallest cell.", "dft": "Plane-wave PAW DFT in our DFT code. Each adsorbed fragment and each step was calculated alone on a slab about 11 to 14 Å wide. Learned potentials proposed poses and paths, and rev-vdW-DF2 gave the structures and the adsorbates' harmonic vibrations. r²SCAN+rVV10, optB88-vdW and RPBE are single points on those. optB88-vdW is close kin to rev-vdW-DF2, so their agreement shows little. RPBE has no dispersion, and can leave a molecule unbound on those structures, which acts as a false barrier to its landing, so its kinetics means little for bulky precursors.", "network": "The steps were listed by rule: the loss of each ligand, the scissions of small fragments, chosen transfers of H and of ligands, and the ways to volatile products. A step outside that list may be faster. A metal complex or silane that any of our cycles doses is taken only in the pose in which it lands, even where a step makes it on the face. Some have a form that is lower by 0.2 to about 2 eV, so such a step can be far too slow. No step here joins C* to C2*, which can matter. On a nitride the metal can also take one NH3, or a fragment of it, which may have fewer H as ligands leave. It keeps that while its other ligands leave in one assumed order. The metal and its N then join a nitride as at a kink, bare or with one adsorbed O, or in the further run with one halogen, and nitrides can grow in every run. No N bridges two adsorbed metal atoms, and the slab's own N can be bonded to, but leaves only by way of the solid. An amine or a hydrazine gives the metal N only by breaking on the face. For crowding, species with only N, H and the metal count as a co-reactant's, whichever reactant brought their N.", "rates": "Harmonic transition-state theory, on the adsorbates' own modes less a saddle's lowest, with those under 50 cm⁻¹ raised to that, and ideal gases with their full entropy. There's no tunnelling, and equivalent paths count once. Diffusion and a molecule's landing in its adsorbed state are assumed to have no barrier. An atom joins or leaves a solid, with no barrier, as a bare adatom. On a flat face a lone one usually lies well above the solid, so the last ligand may leave more easily at a real step or island. A metal atom can also do so with one of the face's O, as at a kink, and in a further run with one halogen. Either can give etching, which may or may not be real. Where DFT's layers of a compound film's own elements, or of Al or Zn, gather into islands, atoms also pass straight between those and the solids, which can speed etching as well as growth, though a step's values are a lone adatom's. Other atoms first have to leave theirs.", "simulation": "Our own mean-field rate equations, with 15 sites a nm² and nothing fitted to measurements, ran from the clean face for up to 100 cycles. Residues can go on building up for thousands, so even a growth that isn't marked as still changing may later fall, or stop. By-products never return, one with a metal, Si or B but no C or H leaves no faster than its vapour pressure in that functional allows (where it isn't also a reactant, and the calculated solids and 100 Pa of O2 can make it up; RPBE's is often many powers of ten above the others', and can give false etching), and the face keeps its structure. In a cycle, residues stay on top and block the face, and a solid that their chemical potentials favour is only noted. The precursor was also run by itself, on the steps that all its cycles on this face share, and once more with its metal's carbides, nitrides, oxides and phosphides free to grow and one atomic layer of the film within reach. Any carbon of its own can also become graphite, with no barrier, in a third such run, and in no other. In those three its own O, and its N except on a nitride, are crowded as its other fragments are. No other solid has a surface of its own, so the model can miss the growth of an oxide that ends a real window. The cycles ended sooner only where they repeated exactly, or were very slow to integrate. Any others are marked as still changing if their deposit varied by over 5% plus 0.005 atoms a nm² in the last 30, unless they swing. A swing's mean can depend on the time steps. The metal and each calculated compound of the film's two elements can grow, with no barrier to nucleation or to mixing, though a bare metal atom reaches a compound only through its pure solid, and one atomic layer of the earlier film can react in each cycle, or in the whole of a reactant's run by itself. Many windows rest on that depth. Bare foreign adatoms that are under 1e-20 a site name no solid, unless the face also holds islands of them, or bare carbon chains.", "crowding": "A fragment's binding weakens as in DFT's layers of it, or of one with the same two or more atoms other than H, and steeply beyond the densest, which a small cell can make too sharp for a large ligand. Any other, and NH3, is raised by the layer's spreading pressure times its van der Waals footprint, and if it's volatile by at most its binding. Any attraction in DFT's layers is left out, unless single atoms gather into islands. A gas with a calculated vapour pressure counts as volatile above 1e-4 Pa, a sharp switch that can itself start or stop the growth. Only this cycle's own layers lend their curves, so another cycle on this face may crowd the same fragment differently. A molecule that may lie on top of the layer takes almost no room, so one that evaporates slowly can pile up past a layer. A metal complex's saddle is raised as its reactants are, and any other by the mean of its two sides. There are no hydrogen bonds between unlike species, so NH3 and H2O are hindered too much. In 5678 of our rev-vdW-DF2 calculations of a fragment or a saddle in a layer of another, made after this rule was chosen, the mean rise was 0.52 eV, and 0.80 eV by this rule, whose mean error was 0.50 eV (77% of the rises' mean size). 40% of those layers were of O, CO, Cl or F, and 75% on pure metals. A full layer can jam, since a step's products need their whole size in it, which can give a false lack of growth. Growth can be very sensitive to those sizes: making one residue 7% smaller cut one cycle's a hundredfold, and giving fragments that differ only in H their own sizes, in place of one, moved some onsets by over 200 K, in several functionals alike. The model also assumes that H crowds only H, that bare metal atoms crowd only each other, that a co-reactant's own O, N, halogen, Si, B, Al or Zn species crowd only each other (but for O beside a halide or oxide precursor), and that all the rest crowd each other. In DFT's layers those groups do crowd each other. The assumption stands in for a real layer's defects and for reactions on top of it, so the groups' amounts can add up to more than a real face holds. One further run has a single group."}, "checks_against_measurements": ["This model missed our pass mark against published processes (70% of each outcome right, and temperatures within 50 K, better than guessing their median and 75% in order). So did an earlier version, whose cases guided its changes. It ran at its own doses, on flat faces, and is fitted to no case, but wasn't built blind to any. Growth counted, self-limited or not, at any temperature that the paper tried, unless one foreign solid stayed favoured. The figures are rev-vdW-DF2's. Its new cases are too few for a pass. Of 6 processes that grew the metal, it grew it in 3, but all of those are just old cases with one more dose. In 6 that grew an oxide or a nitride, it grew no metal, but nothing else either. For 7 precursors, its temperatures of decomposition were a mean 219 K from the published ones (42% of the absolute temperature; +162 K with its sign), or 120 K (23%; +40 K) if their carbon can become graphite, against 85 K for guessing their median. Many of the published ones are only upper bounds, and one is disputed. On the old cases, which are no test of the changes, it grew the metal in 19 of the 24 that did (RPBE in 4, and rev-vdW-DF2 in 2 if every adsorbate crowds every other), and wrongly in 3 of the 11 that didn't. It was off by 78 K (16%; +58 K) in 18 lowest reported temperatures of growth, against 47 K for guessing, and by 267 K (50%; +255 K) in 8 of decomposition, or 126 K (24%; +37 K) with graphite, against 86 K. Temperatures outside 50 to 650 °C count as those ends, and without graphite 9 of the 15 precursors didn't decompose below 650 °C. Most of the processes that grew the metal burn the ligands of Ru, Rh or Ir, and none confirms the model's growth from a chloride, or of a silicide or an aluminide.", "The model also missed our pass mark on published processes for Co, Cu, Ni, Pt, W and four nitrides, with no silicide or aluminide among them. They were listed beforehand, but the model was then changed after runs on closely related cycles, and a few weren't calculated. In rev-vdW-DF2 it grew the metal in 13 of 15 that did (7 if every adsorbate crowds every other, and 4 in RPBE), though two of those were only a Cu precursor's own decomposition. The count stayed at 13 until more of nitrogen's steps were added, which made it 14, but that came after these results had been seen, so the gain is no test. It grew the metal in just 2 of 12 more that had been set aside as poorer tests. It grew a conducting nitride in 2 of 10 that did, and only from 450 °C. Of 28 that gave an oxide, another nitride or nothing, it wrongly grew the conductor in 11 (4 with that crowding), and nothing in 14. With O₂ or O₃ as the only co-reactant, all 12 processes of Co, Cu, Ni and W really gave oxides, but it gave the metal in 7. It was off by a mean 122 K (23% of the absolute temperature; +89 K with its sign) in 11 lowest reported temperatures of growth, most of all on the nitrides, against 79 K for guessing their median. In 11 temperatures of decomposition, many only bounds and none on Cu or Ni, it was off by 264 K (51%; +264 K), or 135 K (26%; +84 K) with graphite, against 66 K. Those figures count as 650 °C the 2 that didn't grow below that, and the 7 that didn't decompose (1 with graphite).", "Against the tabulated enthalpies of 26 whole reactions of 12 precursors (halides, carbonyls and RuO₄), for each molecule of precursor, the mean absolute error was 1.57 eV (47% of the mean size) in rev-vdW-DF2, 1.59 (47%) in r²SCAN+rVV10, 1.94 (57%) in optB88-vdW and 1.76 (52%) in RPBE. Every one was too far uphill in every method, so the methods' spread doesn't show this error. VASP repeated three of them in all but RPBE, and was a further 0.05 to 0.36 eV uphill (2% to 13% of the error). In rev-vdW-DF2, 93 differences between them of over 0.3 eV (5.1 on average) were 15% off, and 95% had the right sign. So rev-vdW-DF2 missed our pass mark (0.5 eV and 15%). For 3 that burn two precursors' ligands, the mean absolute error was 5.53 eV (8.9% of the mean size) in rev-vdW-DF2, 4.46 (7.1%) in r²SCAN+rVV10, 5.67 (9.1%) in optB88-vdW and 4.88 (7.8%) in RPBE. So rev-vdW-DF2 missed our pass mark (the same).", "Against 15 barriers of small molecules on Ru, Rh, Ir and NiAl, derived from measurements (three are those of functionals that match molecular beams, one of them RPBE), the mean absolute error was 0.41 eV (46% of the mean size) in rev-vdW-DF2, 0.50 (55%) in r²SCAN+rVV10, 0.35 (39%) in optB88-vdW and 0.16 (18%) in RPBE. On average rev-vdW-DF2 put the 7 from the gas 0.56 eV (77%) too low, the 5 splittings on the surface 0.29 eV (31%) too low and the 3 recombinations 0.28 eV (22%) too high. In rev-vdW-DF2, 29 differences between them of over 0.2 eV (0.87 on average) were 58% off, and 86% had the right sign. So rev-vdW-DF2 missed our pass mark (0.2 eV and 25%, with differences under 50% off and 85% right in sign). RPBE met it. Trends between faces are barely tested. No measured case had a halogen, a precursor or a large ligand, or was on Mo or a silicide.", "Against 9 binding energies of H, O and small molecules on Ru, Rh and Ir, derived from measurements, the mean absolute error was 0.33 eV (29% of the mean size) in rev-vdW-DF2, 0.49 (43%) in r²SCAN+rVV10, 0.33 (29%) in optB88-vdW and 0.29 (25%) in RPBE. In rev-vdW-DF2, all of them were too strong. RPBE's error is mostly that of NH₃ and two alkanes, which it binds too weakly or not at all. In rev-vdW-DF2, 7 differences between them of over 0.2 eV (0.61 on average) were 25% off, and 100% had the right sign. So rev-vdW-DF2 missed our pass mark (0.2 eV and 25%, with differences under 50% off and 85% right in sign). Trends between faces are barely tested. No measured case had a halogen, a precursor or a large ligand, or was on Mo or a compound."], "this_network": {"fragments": 76, "steps": {"with a saddle": 138, "with no saddle on their lowest proposed path": 2, "with an estimated top": 13, "dropped, since a fragment of theirs falls apart by itself": 2, "left out for want of a value": 2}, "layers": 13, "left_out": ["TiNCl3* + H* → TiNCl2* + HCl*", "Ti(NH2)Cl* + H* → Ti(NH2)* + HCl*"]}, "how_steps_are_given": "Each functional's list is the reaction energy and the barrier (electronic, in eV), and log10 of the rate constant per second at 200, 300 and 400 °C. All are for the bare face, and count from reactants that lie apart, so crowding changes them. A rate is the constant times each reactant's coverage, and a landing's is for one site at its dose's pressure. The bonds and the prefactor are rev-vdW-DF2's, and the prefactor goes with the electronic barrier at 300 °C. The lists of fastest steps rank only scissions, chosen transfers and desorption, and not additions or most other reverse steps, which may be faster.", "cycle": {"simulation": "rev-vdW-DF2's at 400 °C", "outcome": "self-limited growth", "its last cycle's balance for each Ti atom, to two figures, without traces but with side reactions, which an endless supply of gas can make huge": "24 Ti(CH3)Cl3(g) + 4.1e+06 N2H4(g) → TiN(s) + 3 TiCl4(g) + 20 TiCl3(g) + 0.074 C2H2(g) + 7900 NHNH(g) + 0.065 H2(g) + 1.4e+06 N2(g) + 22 CH3(g) + 1.4 CH4(g) + 0.047 HCl(g) + 5.4e+06 NH3(g)", "doubt": "For its gases to leave at 400 °C, the model's crowding has to weaken their binding: TiCl4's by at least 1.2 eV. On a real face they may stay, or react in another way.", "route": "One closed route along that cycle's net flows, for one unit of TiN. Others run beside it, so its net reaction needn't be the balance.", "net": {"reaction": "4 Ti(CH3)Cl3(g) + 3/2 N2H4(g) → TiN(s) + 3 TiCl4(g) + 4 CH3(g) + 2 NH3(g)", "electronic energy, and free energy at 200, 300 and 400 °C with each gas at 1 bar, in eV": {"rev-vdW-DF2": [1.34, -1.06, -1.47, -1.89], "r²SCAN+rVV10": [0.72, -1.68, -2.1, -2.51], "optB88-vdW": [1.23, -1.17, -1.59, -2.0], "RPBE": [1.52, -0.88, -1.3, -1.71]}, "agreement": "The functionals agree on the sign at 300 °C, where they differ by up to 0.80 eV, or 50% of its mean size."}, "doses": [{"dose": "Ti(CH3)Cl3", "sum": "4 Ti(CH3)Cl3(g) + 2 TiNCl3* → TiN(s) + 3 TiCl4(g) + TiCl4* + TiNCl2* + 4 CH3(g)", "steps": [{"step": "Ti(CH3)Cl3(g) → Ti(CH3)Cl3*", "times": "4", "rev-vdW-DF2": [-3.45, 0.0, 3.8, 3.8, 3.7], "r²SCAN+rVV10": [-3.93, 0.0, 3.8, 3.8, 3.7], "optB88-vdW": [-3.59, 0.0, 3.8, 3.8, 3.7], "RPBE": [-1.63, 0.0, 3.8, 3.8, 3.7]}, {"step": "Ti(CH3)Cl3* → TiCl3* + CH3*", "times": "4", "rev-vdW-DF2": [1.02, 1.51, -2.3, 0.5, 2.4], "r²SCAN+rVV10": [0.95, 1.65, -3.8, -0.7, 1.4], "optB88-vdW": [0.96, 1.5, -2.2, 0.6, 2.5], "RPBE": [0.71, 1.47, -1.8, 0.9, 2.8], "bonds_at_the_saddle": "Ti–C 3.72 Å", "log10_prefactor": 13.8}, {"step": "TiNCl3* → TiNCl2* + Cl*", "times": "2", "rev-vdW-DF2": [0.31, 0.66, 5.9, 7.1, 8.0], "r²SCAN+rVV10": [0.33, 0.72, 5.3, 6.6, 7.5], "optB88-vdW": [0.3, 0.65, 6.0, 7.2, 8.1], "RPBE": [0.06, 0.59, 6.6, 7.7, 8.5], "bonds_at_the_saddle": "Ti–Cl 3.78 Å", "log10_prefactor": 12.9}, {"step": "TiNCl2* → TiNCl* + Cl*", "rev-vdW-DF2": [1.22, 1.48, -2.8, -0.1, 1.9], "r²SCAN+rVV10": [1.09, 1.57, -3.8, -0.9, 1.1], "optB88-vdW": [1.17, 1.46, -2.6, 0.1, 2.0], "RPBE": [1.03, 1.44, -2.4, 0.3, 2.1], "bonds_at_the_saddle": "Ti–Cl 3.98 Å", "log10_prefactor": 12.9}, {"step": "TiNCl* → TiN* + Cl*", "rev-vdW-DF2": [1.05, 1.18, -0.2, 2.0, 3.5], "r²SCAN+rVV10": [1.22, 1.37, -2.2, 0.3, 2.1], "optB88-vdW": [1.04, 1.17, -0.1, 2.1, 3.6], "RPBE": [1.05, 1.24, -0.9, 1.4, 3.1], "bonds_at_the_saddle": "Ti–Cl 3.76 Å", "log10_prefactor": 12.4}, {"step": "TiCl3* + Cl* → TiCl4*", "times": "4", "rev-vdW-DF2": [-0.96, 0.27, 9.1, 9.6, 9.9], "r²SCAN+rVV10": [-0.88, 0.43, 7.4, 8.2, 8.7], "optB88-vdW": [-0.92, 0.28, 8.9, 9.5, 9.8], "RPBE": [-0.67, 0.46, 7.1, 7.9, 8.5], "bonds_at_the_saddle": "Ti–Cl 3.87 Å", "log10_prefactor": 11.9}, {"step": "TiCl4* → TiCl4(g)", "times": "3", "rev-vdW-DF2": [3.84, 3.84, -21.9, -15.0, -10.1], "r²SCAN+rVV10": [4.39, 4.39, -27.7, -19.8, -14.2], "optB88-vdW": [4.0, 4.0, -23.6, -16.4, -11.3], "RPBE": [2.08, 2.08, -3.1, 0.5, 3.1], "log10_prefactor": 18.8}, {"step": "TiN* → TiN(s), as at a kink, with no saddle by assumption", "reaction_energy_eV": {"rev-vdW-DF2": -4.02, "r²SCAN+rVV10": -4.18, "optB88-vdW": -3.94, "RPBE": -3.71}}, {"step": "CH3* → CH3(g)", "times": "4", "rev-vdW-DF2": [1.82, 1.82, -2.9, 0.2, 2.4], "r²SCAN+rVV10": [1.85, 1.85, -3.3, -0.1, 2.2], "optB88-vdW": [1.88, 1.88, -3.5, -0.2, 2.0], "RPBE": [1.46, 1.46, 0.9, 3.4, 5.2], "log10_prefactor": 16.3}]}, {"dose": "N2H4", "sum": "TiCl4* + TiNCl2* + 3/2 N2H4(g) → 2 TiNCl3* + 2 NH3(g)", "steps": [{"step": "TiCl4* → TiCl3* + Cl*", "rev-vdW-DF2": [0.96, 1.23, 0.3, 2.6, 4.2], "r²SCAN+rVV10": [0.88, 1.3, -0.5, 1.9, 3.6], "optB88-vdW": [0.92, 1.2, 0.5, 2.8, 4.3], "RPBE": [0.67, 1.13, 1.3, 3.4, 4.9], "bonds_at_the_saddle": "Ti–Cl 3.87 Å", "log10_prefactor": 13.4}, {"step": "TiNCl2* + Cl* → TiNCl3*", "rev-vdW-DF2": [-0.31, 0.34, 8.4, 9.0, 9.4], "r²SCAN+rVV10": [-0.33, 0.38, 7.9, 8.6, 9.1], "optB88-vdW": [-0.3, 0.35, 8.3, 8.9, 9.4], "RPBE": [-0.06, 0.54, 6.3, 7.3, 8.0], "bonds_at_the_saddle": "Ti–Cl 3.78 Å", "log10_prefactor": 12.0}, {"step": "N2H4(g) → N2H4*", "times": "3/2", "rev-vdW-DF2": [-1.09, 0.0, 5.2, 5.1, 5.1], "r²SCAN+rVV10": [-1.19, 0.0, 5.2, 5.1, 5.1], "optB88-vdW": [-1.13, 0.0, 5.2, 5.1, 5.1], "RPBE": [-0.27, 0.0, 3.2, 2.9, 2.8]}, {"step": "N2H4* → 2 NH2*", "times": "3/2", "rev-vdW-DF2": [-1.46, 0.41, 9.9, 10.5, 10.9], "r²SCAN+rVV10": [-1.8, 0.47, 9.2, 10.0, 10.5], "optB88-vdW": [-1.63, 0.35, 10.5, 11.0, 11.4], "RPBE": [-1.76, 0.4, 10.0, 10.6, 11.0], "bonds_at_the_saddle": "N–N 1.79 Å", "log10_prefactor": 14.1}, {"step": "2 NH2* → NH3* + NH*", "rev-vdW-DF2": [0.42, 0.42, 8.0, 8.9, 9.6], "r²SCAN+rVV10": [0.51, 0.51, 7.0, 8.1, 8.9], "optB88-vdW": [0.43, 0.43, 7.8, 8.8, 9.5], "RPBE": [0.42, 0.46, 7.8, 8.5, 9.0], "bonds_at_the_saddle": "N–H 1.29 Å, N–H 1.34 Å", "log10_prefactor": 12.6}, {"step": "NH2* + NH* → NH3* + N*", "rev-vdW-DF2": [0.68, 0.83, 3.1, 4.5, 5.5], "r²SCAN+rVV10": [0.97, 1.08, 0.4, 2.3, 3.6], "optB88-vdW": [0.91, 1.07, 0.5, 2.4, 3.7], "RPBE": [1.06, 1.3, -1.9, 0.4, 2.0], "bonds_at_the_saddle": "N–H 1.23 Å, N–H 1.40 Å", "log10_prefactor": 11.8}, {"step": "TiCl3* + N* → TiNCl3*", "rev-vdW-DF2": [-2.44, 0.02, 12.1, 12.1, 12.1], "r²SCAN+rVV10": [-2.66, 0.1, 11.2, 11.4, 11.5], "optB88-vdW": [-2.57, 0.03, 12.0, 12.0, 12.0], "RPBE": [-2.46, 0.14, 10.8, 11.0, 11.2], "bonds_at_the_saddle": "Ti–N 2.63 Å", "log10_prefactor": 12.3}, {"step": "NH3* → NH3(g)", "times": "2", "rev-vdW-DF2": [0.86, 0.86, 7.0, 8.4, 9.3], "r²SCAN+rVV10": [0.93, 0.93, 6.2, 7.7, 8.8], "optB88-vdW": [0.89, 0.89, 6.7, 8.1, 9.1], "RPBE": [0.37, 0.37, 12.2, 12.7, 13.0], "log10_prefactor": 15.9}]}]}, "competing_reactions": {"fastest_steps_of_each_reactant_and_ligand": {"Ti(CH3)Cl3*": [{"step": "Ti(CH3)Cl3* + H* → TiCl3* + CH4*", "rev-vdW-DF2": [-0.04, 0.45, 8.0, 8.9, 9.5], "r²SCAN+rVV10": [0.14, 0.62, 6.2, 7.4, 8.2], "optB88-vdW": [0.02, 0.53, 7.1, 8.2, 8.9], "RPBE": [-0.4, 0.34, 9.2, 9.9, 10.3], "bonds_at_the_saddle": "Ti–C 2.25 Å, C–H 1.47 Å", "log10_prefactor": 12.8}, {"step": "Ti(CH3)Cl3* → Ti(CH3)Cl2* + Cl*", "rev-vdW-DF2": [0.88, 1.08, 2.1, 4.1, 5.5], "r²SCAN+rVV10": [0.93, 1.14, 1.3, 3.5, 5.0], "optB88-vdW": [0.86, 1.06, 2.2, 4.2, 5.6], "RPBE": [0.6, 0.98, 3.1, 4.9, 6.2], "bonds_at_the_saddle": "Ti–Cl 3.79 Å", "log10_prefactor": 13.5}, {"step": "Ti(CH3)Cl3* → Ti(CH2)Cl3* + H*", "rev-vdW-DF2": [1.05, 1.39, -1.0, 1.4, 3.1], "r²SCAN+rVV10": [0.87, 1.42, -1.3, 1.1, 2.8], "optB88-vdW": [0.95, 1.44, -1.6, 0.9, 2.6], "RPBE": [0.99, 1.44, -1.5, 0.9, 2.7], "bonds_at_the_saddle": "C–H 1.72 Å", "log10_prefactor": 13.6}, {"step": "Ti(CH3)Cl3* → Ti(CH3)Cl3(g)", "rev-vdW-DF2": [3.45, 3.45, -16.8, -10.6, -6.3], "r²SCAN+rVV10": [3.93, 3.93, -21.9, -14.8, -9.9], "optB88-vdW": [3.59, 3.59, -18.3, -11.9, -7.3], "RPBE": [1.63, 1.63, 2.6, 5.4, 7.4], "log10_prefactor": 19.7}], "N2H4*": [{"step": "N2H4* → 2 NH2*", "values": "as above"}, {"step": "N2H4* → N2H4(g)", "rev-vdW-DF2": [1.09, 1.09, 6.3, 8.1, 9.3], "r²SCAN+rVV10": [1.19, 1.19, 5.2, 7.2, 8.6], "optB88-vdW": [1.13, 1.13, 5.8, 7.7, 9.0], "RPBE": [0.27, 0.27, 13.0, 13.1, 13.1], "log10_prefactor": 17.7}, {"step": "N2H4* → NH2NH* + H*", "rev-vdW-DF2": [0.39, 0.71, 6.4, 7.4, 8.2], "r²SCAN+rVV10": [0.16, 0.67, 6.7, 7.7, 8.4], "optB88-vdW": [0.26, 0.73, 6.1, 7.2, 8.0], "RPBE": [0.3, 0.76, 5.8, 7.0, 7.8], "bonds_at_the_saddle": "N–H 1.45 Å", "log10_prefactor": 13.6}], "CH3*": [{"step": "CH3* → CH3(g)", "values": "as above"}, {"step": "CH3* → CH2* + H*", "rev-vdW-DF2": [1.52, 2.06, -9.0, -5.3, -2.8], "r²SCAN+rVV10": [1.59, 2.33, -11.9, -7.7, -4.8], "optB88-vdW": [1.57, 2.18, -10.3, -6.4, -3.7], "RPBE": [1.81, 2.42, -12.8, -8.5, -5.5], "bonds_at_the_saddle": "C–H 1.82 Å", "log10_prefactor": 12.7}]}, "the_precursor_alone": {"about": "One dose and purge of the precursor on the clean face at 400 °C, in rev-vdW-DF2's simulation.", "gases_given_off_less_taken_up_per_nm2": {"Ti(CH3)Cl3(g)": -31, "TiCl3(g)": 28, "CH3(g)": 27, "CH4(g)": 2.4, "TiCl4(g)": 0.51, "C2H2(g)": 0.11}, "left_on_each_nm2": {"Ti(CH2)Cl3*": 1.9, "TiCl2*": 0.3, "TiCl4*": 0.098, "Ti*": 0.085}, "doubt": "For its gases to leave at 400 °C, the model's crowding has to weaken their binding: TiCl4's by at least 1.2 eV. On a real face they may stay, or react in another way.", "one_of_its_routes": "Ti(CH3)Cl3(g) → TiCl3(g) + CH3(g)", "steps": [{"step": "Ti(CH3)Cl3(g) → Ti(CH3)Cl3*", "values": "as above"}, {"step": "Ti(CH3)Cl3* → Ti(CH3)Cl2* + Cl*", "values": "as above"}, {"step": "Ti(CH3)Cl2* → TiCl2* + CH3*", "rev-vdW-DF2": [0.67, 1.23, -0.5, 1.8, 3.4], "r²SCAN+rVV10": [0.56, 1.2, -0.2, 2.0, 3.6], "optB88-vdW": [0.59, 1.18, 0.1, 2.2, 3.8], "RPBE": [0.51, 1.27, -0.9, 1.4, 3.1], "bonds_at_the_saddle": "Ti–C 3.65 Å", "log10_prefactor": 12.6}, {"step": "TiCl2* + Cl* → TiCl3*", "rev-vdW-DF2": [-0.54, 0.37, 8.4, 9.1, 9.5], "r²SCAN+rVV10": [-0.53, 0.43, 7.6, 8.5, 9.0], "optB88-vdW": [-0.49, 0.38, 8.2, 8.9, 9.4], "RPBE": [-0.41, 0.52, 6.7, 7.7, 8.4], "bonds_at_the_saddle": "Ti–Cl 3.52 Å", "log10_prefactor": 12.3}, {"step": "TiCl3* → TiCl3(g)", "rev-vdW-DF2": [3.32, 3.32, -16.4, -10.5, -6.3], "r²SCAN+rVV10": [3.58, 3.58, -19.2, -12.7, -8.2], "optB88-vdW": [3.41, 3.41, -17.4, -11.2, -7.0], "RPBE": [1.82, 1.82, -0.5, 2.7, 4.9], "log10_prefactor": 18.8}, {"step": "CH3* → CH3(g)", "values": "as above"}]}, "by_thermodynamics": {"about": "Each reactant's most favourable overall reaction by itself or with the film, whatever its rate, among the calculated solids and this network's gases, by rev-vdW-DF2's free energy at 300 °C.", "Ti(CH3)Cl3": {"reaction": "Ti(CH3)Cl3(g) → 1/4 TiC(s) + 3/4 TiCl4(g) + 3/4 CH4(g)", "electronic energy, and free energy at 200, 300 and 400 °C with each gas at 1 bar, in eV": {"rev-vdW-DF2": [-0.89, -1.03, -1.05, -1.08], "r²SCAN+rVV10": [-0.85, -0.99, -1.01, -1.04], "optB88-vdW": [-0.85, -0.99, -1.02, -1.05], "RPBE": [-0.76, -0.9, -0.92, -0.95]}, "agreement": "The functionals agree on the sign at 300 °C, where they differ by up to 0.13 eV, or 13% of its mean size."}, "N2H4": {"reaction": "N2H4(g) → 2 H2(g) + N2(g)", "electronic energy, and free energy at 200, 300 and 400 °C with each gas at 1 bar, in eV": {"rev-vdW-DF2": [-0.21, -1.88, -2.13, -2.38], "r²SCAN+rVV10": [-0.06, -1.73, -1.98, -2.23], "optB88-vdW": [-0.34, -2.0, -2.25, -2.51], "RPBE": [-0.4, -2.07, -2.32, -2.57]}, "agreement": "The functionals agree on the sign at 300 °C, where they differ by up to 0.34 eV, or 16% of its mean size."}}, "decomposition_in_the_gas": {"method": "Single points in Gaussian bases in our DFT code, on PBE0-D3(BJ) structures, for the single steps that a search with the learned potential OrbMol-v2 found likeliest. Saddles have transition-state theory's rates, and bonds that break without one a ceiling, from rejoining at every collision. The rates are for 10 Pa of the vapour in 100 Pa of N2, and are forward ones alone, so less is lost where the products rejoin. Surfaces, chains and routes of several steps aren't counted, and can be far faster. Against 5 measured rates of silanes' and aluminium alkyls' eliminations at high pressure, the rates were off by a mean factor of 18.1 in ωB97M-V, 19.8 in PBE0-D3(BJ) and 86.0 in r²SCAN-D4. As free-energy barriers, in ωB97M-V, 8 differences between them of over 0.2 eV (0.68 on average) were 29% off, and 100% had the right sign. So ωB97M-V missed our pass mark (tenfold, with differences under 50% off and 85% right in sign). No transition metal's rate was checked, nor the slowing at low pressure. These rates aren't in the simulation.", "Ti(CH3)Cl3": {"fastest_at_400_°C": "Ti(CH3)Cl3 → TiCl3 + CH3", "log10 of a ceiling on the calculated channels' forward rate per second at 200, 300 and 400 °C": {"ωB97M-V": [-5.4, -1.9, 0.3], "PBE0-D3(BJ)": [-5.9, -2.3, 0.0], "r²SCAN-D4": [-7.2, -3.2, -0.7], "ωB97M(2)": [-7.0, -3.1, -0.6], "CCSD(T)": [-7.2, -3.2, -0.7]}}, "N2H4": {"fastest_at_400_°C": "N2H4 → 2 NH2", "doubts": ["The total lacks N2H4 → NHNH + H2, which has no rate but may be faster."], "log10 of a ceiling on the calculated channels' forward rate per second at 200, 300 and 400 °C": {"ωB97M-V": [-16.7, -11.6, -8.0], "PBE0-D3(BJ)": [-16.1, -11.1, -7.6], "r²SCAN-D4": [-13.5, -9.0, -5.9], "ωB97M(2)": [-16.8, -11.7, -8.1], "CCSD(T)": [-15.6, -10.7, -7.3]}}}}, "simulated_growth": {"about": "Simulated every 25 °C. Growth is the metal's atoms a nm² in the last cycle, and counts from 0.15. It's unlimited, as in chemical vapour deposition, if it's over 30 or if a dose of the precursor by itself still deposits over a quarter as much after 200 to 1,900 s of it, on the shared steps, which lack any traps or routes that this cycle's add. That deposit may then still be changing, by tenfold or more. What one reactant deposits otherwise is named at about that share, and etching is a net loss of the metal. Such rates assume an endless supply of gas. Self-limited growth needn't be saturated, since the cycle may clear the residues that stop a reactant by itself. A window is where growth is self-limited, the metal's share of the deposit is within 9 at.% of the film's, the precursor doesn't go on depositing with its residues, and no foreign solid is named. One is named only if it's favoured at the end of every dose (in unlimited growth, of the precursor's), among the elements and the incomplete set of compounds, nearly all binary, that were calculated. The face also has to hold over one atom a nm² of each of its foreign elements, even if only in whole ligands, so a solid may be favoured within a window too. Of several, the one that gains most for each of its atoms is named, though another may be more stable. All four functionals put every checked deposition from a halide, a carbonyl or RuO4 too far uphill, by about half of its enthalpy's mean size, so a lack of growth, or etching, may be false even where they agree.", "doubt": "On a nitride the model has only some of the states through which a real cycle may run, and the metal has to lose its halogens and organic ligands before it joins the film. That can decide the outcome, so a lack of growth may be false. Any metal from the precursor by itself grows at this compound face's rates, though it would soon cover the face, so such growth may be false. The precursor's carbon has no sink in the model's main runs, so any that stays shuts the face, and limits the growth by assumption. A lack of deposition by the precursor alone, or a window's upper end, is therefore no sign that it's stable. In the other limit, if its carbon can also become graphite with no barrier, which may be too easy, the precursor alone first goes on depositing at 425 °C in rev-vdW-DF2. Only bare C atoms and chains become graphite, so any other fragments can jam the face, and delay that by over 100 K.", "rev-vdW-DF2": {"°C": [100, 150, 200, 250, 300, 350, 400], "Ti in a cycle": [0, 0, 0, 0, 0, 0.011, 1.4], "N in a cycle": [0, 0, 0, 0, 0, 0.011, 1.4], "Ti from the precursor alone, with no sink for its carbon": [0, 0, 0, 0, 0, 0, 0.1], "Ti from the precursor alone, if its residues can form solids, and its carbon graphite, with no barrier": [0, 0, 0, 0, 0, 0, 0.1], "C left in broken ligands by its first dose": [0, 0.045, 0.66, 1.7, 2.1, 2.2, 2.0], "at_350_°C_where_the_cycles_give_no_growth": {"left_on_each_nm2": {"TiNCl2*": 2.7, "TiNCl3*": 0.28}, "most_limiting_step": "TiNCl* → TiN* + Cl*, in the dose and purge of N2H4. Its barrier on the bare face is 1.18 eV. Made ten times faster both ways, it raises the growth a few cycles later from 0.011 to 0.18, the most of 36 tried that pile up no residue. Over the last 20 of 200 more cycles the mean growth is 0.18 with that haste, and 0.011 without."}}, "r²SCAN+rVV10": {"outcomes": {"50 to 450 °C": "no growth of TiN", "475 to 525 °C": "self-limited growth", "550 to 600 °C": "unlimited growth, with solid C favoured", "625 to 650 °C": "unlimited growth, with solid TiC favoured"}, "°C": [100, 150, 200, 250, 300, 350, 400], "Ti in a cycle": [0, 0, 0, 0, 0, 0, 0], "N in a cycle": [0, 0, 0, 0, 0, 0, 0], "Ti from the precursor alone, with no sink for its carbon": [0, 0, 0, 0, 0, 0, 0], "Ti from the precursor alone, if its residues can form solids, and its carbon graphite, with no barrier": [0, 0, 0, 0, 0, 0, 0], "C left in broken ligands by its first dose": [0, 0.022, 0.51, 1.7, 2.2, 2.4, 2.4], "at_400_°C_where_the_cycles_give_no_growth": {"left_on_each_nm2": {"TiNCl2*": 1.4, "TiNCl3*": 1.4}, "most_limiting_step": "N2H4* → NH2NH* + H*, in the dose and purge of N2H4. Its barrier on the bare face is 0.67 eV. Made ten times faster both ways, it raises the growth a few cycles later from 0.0034 to 0.0073, the most of 35 tried that pile up no residue. Over the last 20 of 200 more cycles the mean growth is 0.009 with that haste, and 0.0035 without."}}, "optB88-vdW": {"outcomes": {"50 to 350 °C": "no growth of TiN", "375 to 450 °C": "self-limited growth", "475 to 575 °C": "unlimited growth, with solid C favoured", "600 to 650 °C": "unlimited growth, with solid TiC favoured"}, "°C": [100, 150, 200, 250, 300, 350, 400], "Ti in a cycle": [0, 0, 0, 0, 0, 0, 1.3], "N in a cycle": [0, 0, 0, 0, 0, 0, 1.3], "Ti from the precursor alone, with no sink for its carbon": [0, 0, 0, 0, 0, 0, 0.042], "Ti from the precursor alone, if its residues can form solids, and its carbon graphite, with no barrier": [0, 0, 0, 0, 0, 0, 0.046], "C left in broken ligands by its first dose": [0, 0.01, 0.36, 1.6, 2.2, 2.3, 2.2], "at_350_°C_where_the_cycles_give_no_growth": {"left_on_each_nm2": {"TiNCl2*": 2.2, "TiNCl3*": 0.68}, "most_limiting_step": "Ti(CH3)Cl3* → TiCl3* + CH3*, in the dose and purge of Ti(CH3)Cl3. Its barrier on the bare face is 1.50 eV. Made ten times faster both ways, it raises the growth a few cycles later from 0.0036 to 0.12, the most of 34 tried that pile up no residue. Over the last 20 of 200 more cycles the mean growth is 0.12 with that haste, and 0.0036 without."}}, "RPBE": {"outcomes": {"50 to 575 °C": "no growth of TiN", "600 to 650 °C": "unlimited growth"}, "°C": [100, 150, 200, 250, 300, 350, 400], "Ti in a cycle": [0, 0, 0, 0, 0, 0.0086, 0.14], "N in a cycle": [0, 0, 0, 0, 0, 0.0086, 0.14], "Ti from the precursor alone, with no sink for its carbon": [0, 0, 0, 0, 0.027, 0.012, 0.028], "Ti from the precursor alone, if its residues can form solids, and its carbon graphite, with no barrier": [0, 0, 0, 0, 0.027, 0.013, 0.042], "C left in broken ligands by its first dose": [0, 0, 0.098, 0.58, 0.76, 0.52, 0.29], "at_400_°C_where_the_cycles_give_no_growth": {"left_on_each_nm2": {"NH*": 0.14, "Cl*": 0.11}, "most_limiting_step": "TiCl4* → TiCl4(g), in the dose and purge of Ti(CH3)Cl3. Its barrier on the bare face is 2.08 eV. Made ten times faster both ways, it raises the growth a few cycles later from 0.14 to 0.59, the most of 38 tried that pile up no residue. Over the last 20 of 200 more cycles the mean growth is 0.59 with that haste, and 0.14 without."}}, "rev-vdW-DF2, if every adsorbate crowds every other": {"50 to 325 °C": "no growth of TiN", "350 to 375 °C": "self-limited growth", "400 to 525 °C": "unlimited growth, with solid C favoured", "550 to 650 °C": "unlimited growth, with solid TiC favoured"}, "rev-vdW-DF2, if a metal atom can join or leave the film with one halogen, as at a kink": {"50 to 275 °C": "no growth of TiN", "300 to 400 °C": "self-limited growth", "425 to 500 °C": "unlimited growth, with solid C favoured", "525 to 650 °C": "unlimited growth, with solid TiC favoured"}}, "one_simulated_cycle": {"about": "Cycle 11 of rev-vdW-DF2's simulation at 400 °C, on each nm². Only the largest amounts are given.", "doses": [{"dose": "Ti(CH3)Cl3", "gases_given_off_less_taken_up": {"Ti(CH3)Cl3(g)": -32, "CH3(g)": 29, "TiCl3(g)": 27, "TiCl4(g)": 4.0, "CH4(g)": 1.9, "C2H2(g)": 0.072}, "left_after_its_purge": {"TiNCl2*": 1.1, "Ti(CH2)Cl3*": 0.94, "TiCl4*": 0.43}, "change_in_solids": {"TiN(s)": 1.4}}, {"dose": "N2H4", "gases_given_off_less_taken_up": {"NH3(g)": 7400000, "N2H4(g)": -5600000, "N2(g)": 1800000, "NHNH(g)": 11000, "CH3(g)": 0.88, "H2(g)": 0.088, "CH4(g)": 0.064}, "left_after_its_purge": {"TiNCl3*": 1.2, "TiNCl2*": 0.71, "Ti(NH)Cl3*": 0.49}, "change_in_solids": {}}]}, "simulated_window_up_to_400_°C": {"rev-vdW-DF2": "375 to 400 °C", "r²SCAN+rVV10": "none", "optB88-vdW": "375 to 400 °C", "RPBE": "none", "agreement": "The functionals disagree on whether there is one.", "rev-vdW-DF2, if every adsorbate crowds every other": "350 to 375 °C", "rev-vdW-DF2, if the steps whose tops weren't found have no barrier": "375 to 400 °C", "rev-vdW-DF2, if a metal atom can join or leave the film with one halogen, as at a kink": "300 to 400 °C", "what the precursor's own deposition leaves of each window if its carbon can also become graphite with no barrier": {"rev-vdW-DF2": "375 to 400 °C", "optB88-vdW": "375 to 400 °C"}, "caveat": "Within rev-vdW-DF2's window, a long dose of the precursor by itself favours solid C. It might go on decomposing on that solid, which the model can't show, so a real window may end far lower.", "solids_within_a_cycle": "At 400 °C rev-vdW-DF2 favours solid C after Ti(CH3)Cl3, by 1.55 eV an atom. The model keeps such atoms on top, for another dose to remove, so a real film may be less pure, or that solid."}}